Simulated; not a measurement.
{"formula": "CuIrTaO6", "space_group": "P4_2nm", "property": "magnetic ground state among collinear orders", "method": {"name": "r²SCAN", "program": "The DFT code, and the DFT code for spin–orbit coupling, in r²SCAN's locally collinear form", "known_error": "On insulators without a U in our tests, it told rightly whether a magnet has a net moment or is an antiferromagnet in 124 of 135, missed measured ordered moments by 0.4 μB on average, and gave an order to 9 of 22 that really have none. Its competing phases and elements may have used any of our builds. Put on one zero, their energies agreed within 0.13 meV per atom in nine of ten, but about one magnetic run in fifty ended in another state."}, "notes": ["The moments are spins alone, and a site's is that within a sphere whose radius is about 0.4 of its atom's shortest bond. That holds only a third to three quarters of a 4d or 5d ion's spin.", "A label such as O1 counts that element's sites, in the structure's order.", "The values with spin–orbit coupling rest on a further run, with no atom moved and the spins started along c. All the others leave it out.", "r²SCAN binds monovalent Cu in oxides too weakly against divalent Cu and the metal, by about 0.1 eV for each Cu atom in our test against measurement. So it makes Cu₂O unstable against CuO and Cu, though the real one is stable.", "The magnetic orders were compared without spin–orbit coupling, which is strong on Ir, and can change which is lowest."], "caution": "Some of these results are doubtful; see the notes after them.", "values": {"magnetic_order": "antiferromagnetic", "kind_of_order_is_decided_in_this_method": true, "net_moment_μB_per_formula_unit": 0.0, "site_moments_μB": {"Cu": [0.75, -0.75], "Ir": [0.6, -0.6], "O1": [0.14, -0.14, 0.02, -0.02], "O2": [0.12, -0.12, 0.06, -0.06], "O3": [0.23, -0.23, 0.05, -0.05]}, "with_spin_orbit": {"sizes_of_spin_moments_μB": {"Cu": 0.75, "Ir": 0.56, "O": {"from": 0.02, "to": 0.21}}}, "without_it_on_the_same_k_points": {"sizes_of_spin_moments_μB": {"Cu": 0.76, "Ir": 0.61, "O": {"from": 0.02, "to": 0.23}}}, "list_of_orders": [{"order": "the ground state's order (spins opposed in none of the Cu–Ir pairs at 3.11 Å, half at 3.59 Å and half of the Cu–Cu pairs at 4.61 Å)", "energy_meV_per_magnetic_atom": -5.5}, {"order": "spins opposed in none of the Cu–Ir pairs at 3.11 Å, half at 3.59 Å and all of the Cu–Cu pairs at 4.61 Å", "energy_meV_per_magnetic_atom": -4.5}, {"order": "spins opposed in all of the Cu–Ir pairs at 3.11 Å, none at 3.59 Å and none of the Cu–Cu pairs at 4.61 Å", "energy_meV_per_magnetic_atom": -1.2}, {"order": "parallel spins (0.7 μB on Ir)", "energy_meV_per_magnetic_atom": 0}, {"order": "Cu opposed to Ir (spins opposed in all of the Cu–Ir pairs at 3.11 Å, all at 3.59 Å and none of the Cu–Cu pairs at 4.61 Å) (0.4 μB on Ir)", "energy_meV_per_magnetic_atom": 61}]}, "structure": {"cell": {"a": 4.602, "c": 9.23}, "sites": [["Cu", "2a", 0, 0, 0], ["Ir", "2a", 0, 0, 0.3371], ["Ta", "2a", 0, 0, 0.6656], ["O", "4c", 0.1986, 0.1986, 0.5041], ["O", "4c", 0.1981, 0.1981, 0.1764], ["O", "4c", 0.2064, 0.2064, 0.8279]], "relaxed_in": "r²SCAN", "starting_structure": "a calculated one from the Alexandria database"}, "ground_state": {"method": "r²SCAN", "program": "The DFT code, and the DFT code for spin–orbit coupling, in r²SCAN's locally collinear form", "energy_above_hull_meV_per_atom": 72}, "notes_on_the_results": {"notes": ["By their coarse meshes of k-points, the list's energies can be several meV off.", "Spins are parallel out to 3.11 Å, and opposed in half of the Cu–Ir pairs at 3.58 Å and in half of the Cu–Cu pairs at 4.60 Å. The spins form (100) layers 2.3 Å apart, two up and two down.", "This is the lowest state found from 14 collinear starts. The list's distances and energies, per Cu or Ir atom, are from rougher runs with fewer k-points, on the structure relaxed from parallel spins. With the two compared states relaxed and with the full k-points, this state lies 12.7 meV per Cu or Ir atom below parallel spins. The list leaves out further states, from +27 up. In the list, the states at 0 and +61 are metals.", "In its magnetic order, a distortion strains the crystal by up to 0.5% and shifts atoms by up to 0.05 Å, which is averaged out in the structure that is given. Before that averaging, Cu has 6 O at 1.96 to 2.12 Å; Ir has 6 O at 1.89 to 2.01 Å.", "Without a U, the gap in r²SCAN of a compound with moments on an open d shell can be several times too narrow.", "The two runs' gaps are 0.27 eV with the coupling and 0.32 eV without it. The gap with the coupling is given as it stands, so its difference from the ground state's own gap includes the change of PAW data. The spins' common axis was held where it started, and another may be lower in energy.", "With spin–orbit coupling, Ir's spin density can point many ways within each atom, and r²SCAN has no unique form for that. The run with it takes the locally collinear form, which follows the spin's direction at each point. The gap and Ir's spin can depend strongly on that choice, and on the code. The projected form, which is the DFT code's default and takes only the spin along one axis, tends to give narrower gaps, and the multicollinear form wider ones. None is known to be the most accurate.", "The integral of the spin density's size, whatever its direction, is 2.43 μB per formula unit with the coupling and 2.56 without it."]}}